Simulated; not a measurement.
{"formula": "Ca5Ag2Sn5", "space_group": "C2/m", "property": "Bader charges", "method": {"name": "r²SCAN, with Bader's analysis of the density", "program": "our DFT code", "known_error": "In our tests on over 100 crystals, our DFT code's and VASP's mean charges of an element differed by 0.01 e in the median, and by about 0.3 e at most, in perchlorates, where our DFT code's match a calculation with all the electrons."}, "notes": ["Sites are numbered by element in the order of the structure's list, and are given only where an element's atoms differ by 0.05 e or more.", "A Bader charge is not an oxidation state: in a salt it's usually smaller, and in an alloy it also counts how the atoms share the space.", "Our own script averages the atoms' charges, and gives any maximum of the density on a bond between two like atoms of a non-metal or metalloid to those atoms.", "Electrons between the atoms, as in an electride, count as an atom's unless the density has a maximum there.", "The values leave out spin–orbit coupling.", "The remaining notes are on the crystal's structure and ground state.", "The crystal's structure is within 0.1 Å of space group Immm."], "caution": "The crystal's structure or ground state is in some doubt; see the notes after the results.", "structure": {"cell": {"a": 16.706, "b": 4.828, "c": 10.016, "beta": 126.74}, "sites": [["Ca", "2a", 0, 0, 0], ["Ca", "4i", 0.1445, 0, 0.4521], ["Ca", "4i", 0.1456, 0, 0.8383], ["Ag", "4i", 0.3402, 0, 0.8392], ["Sn", "2d", 0, 0.5, 0.5], ["Sn", "4i", 0.2644, 0, 0.2647], ["Sn", "4i", 0.4992, 0, 0.197]], "relaxed_in": "r²SCAN", "starting_structure": "a calculated one from the Alexandria database"}, "values": {"mean_charges_e": {"Ca": 1.36, "Ag": -0.7, "Sn": -1.08}, "charges_of_unlike_sites_e": {"Sn1": -0.72, "Sn2": -1.2, "Sn3": -1.13}, "mean_basin_volumes_Å3": {"Ca": 15.6, "Ag": 26.7, "Sn": 38.5}}, "ground_state": {"method": "r²SCAN", "program": "our DFT code", "energy_above_hull_meV_per_atom": 69, "magnetic_order": "none"}, "notes_on_the_results": {"notes": ["The remaining notes are on the crystal's structure and ground state.", "The crystal's relaxation moved far from the starting structure."]}, "run_times": {"this_property": ["Our DFT code, r²SCAN single point with Bader charges (12 atoms, 288 k-points): 17 s on 16 vCPUs (AMD EPYC)."]}}